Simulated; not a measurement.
{"formula": "C6H24I2N4O2", "space_group": "P2_1/c", "property": "spin–orbit splittings at the band edges", "method": {"name": "r²SCAN with spin–orbit coupling", "program": "dft", "known_error": "In our tests on 11 semiconductors with no atom heavier than tellurium, r²SCAN's split-off energies were typically 5% under the measured ones (in Carrier and Wei, arXiv:cond-mat/0403409), while its gaps are usually too narrow, and its spin splittings have had only one test against measurement (Sakano et al., arXiv:1205.3005)."}, "notes": ["The bands, and so the gap, were made self-consistent with spin–orbit coupling, with no atom moved.", "The crystal has an inversion, which with time reversal keeps every level twofold, so no band's spins are split.", "Coordinates of k are in the reciprocal axes of the conventional cell.", "The remaining notes are on the crystal's structure and ground state.", "In a crystal of molecules, the gap in r²SCAN+rVV10 was typically 35 to 45% narrower than by G₀W₀ in our tests.", "With spin–orbit coupling a gap in r²SCAN+rVV10 is usually too narrow, so it needn't be nearer the real one than the gap without."], "structure": {"cell": {"a": 4.644, "b": 11.285, "c": 13.63, "beta": 90.93}, "sites": [["C", "4e", 0.0824, 0.0988, 0.1975], ["C", "4e", 0.0961, 0.5149, 0.0437], ["C", "4e", 0.1009, 0.5744, 0.2137], ["H", "4e", -0.0129, 0.652, 0.4478], ["H", "4e", 0.2011, 0.0199, 0.1751], ["H", "4e", 0.214, 0.1073, 0.3866], ["H", "4e", 0.2333, 0.1713, 0.2118], ["H", "4e", 0.2471, 0.568, 0.4046], ["H", "4e", 0.2512, 0.5022, 0.2305], ["H", "4e", 0.2273, 0.6538, 0.1958], ["H", "4e", 0.2216, 0.713, 0.3679], ["H", "4e", 0.24, 0.0594, 0.561], ["H", "4e", 0.2318, 0.592, 0.0266], ["H", "4e", 0.2662, 0.5868, 0.8424], ["H", "4e", 0.4161, 0.6617, 0.7589], ["O", "4e", 0.3711, 0.6635, 0.8284], ["N", "4e", 0.0798, 0.038, 0.3698], ["N", "4e", 0.1068, 0.6353, 0.3859], ["I", "4e", 0.3759, 0.1641, 0.9169]], "relaxed_in": "r²SCAN+rVV10", "starting_structure": "a measured one from the Crystallography Open Database"}, "values": {"r²SCAN_gap_without_the_coupling_eV": 4.85, "r²SCAN_gap_with_the_coupling_eV": 4.7, "valence_top_at": "near k = (0, 0.17, 0)", "conduction_bottom_at": "near k = (0, 0, 0.17)", "valence_spin_splitting_meV": 0, "valence_spin_splitting_coefficient_α_eV_Å": 0, "conduction_spin_splitting_meV": 0, "conduction_spin_splitting_coefficient_α_eV_Å": 0}, "ground_state": {"method": "r²SCAN+rVV10", "program": "dft", "energy_above_hull_meV_per_atom": 77, "magnetic_order": "none"}, "notes_on_the_results": {"notes": ["Without the coupling, neither edge is a threefold level that lies clear of the other bands, so no split-off energy is given.", "The remaining notes are on the crystal's structure and ground state.", "Its volume ends 5% smaller than in the measured structure from which it began. The calculation leaves out thermal and zero-point expansion."]}, "run_times": {"this_property": ["r²SCAN single point, 2 runs (76 atoms): 10 s (12 k-points) and 26 s (56 k-points) on 16 vCPUs (Intel Xeon).", "r²SCAN single point with band energies, 3 runs (76 atoms, 12 k-points): from 18 s (bands at 5 k-points) to 34 s (bands at 54 k-points) on 16 vCPUs (Intel Xeon), summing to 71 s.", "r²SCAN+SOC single point with band energies (76 atoms, 12 k-points, with a search for the band edges over many further k-points): 53 s on 16 vCPUs (Intel Xeon).", "Together these used 43 vCPU-minutes."]}}